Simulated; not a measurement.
{"step": "H2O2* → OOH* + H*", "covered_by": "(CH3)3CN*, 5 in the cell, or 2.9 a nm²", "face": "Mo(110)", "about": "Part of a network of reactions for the thermal atomic layer deposition of Mo on itself. The slab was cut from the crystal at rev-vdW-DF2's lattice (a = 3.149 Å), and is 6.7 Å thick, with its lowest 50% of atoms held. In rev-vdW-DF2's tests of this slab with Cl, CO and an adatom, a finer k-mesh than the energies' moved an energy of adsorption by up to 0.03 eV (1.5%), a wider cell (where the site was the same) by 0.02 eV (0.8%), and more held layers by 0.02 eV (0.9%), where the percentages are of those energies' mean size. ", "method": "Plane-wave PAW DFT in our DFT code. rev-vdW-DF2 made the structures and vibrations, from starts that learned potentials proposed, and r²SCAN+rVV10, optB88-vdW and RPBE are single points on those structures. optB88-vdW is close kin to rev-vdW-DF2, so their agreement shows little. RPBE has no dispersion, so it binds large fragments too weakly, to the slab and to each other. A star marks what is adsorbed. Energies are electronic, with no zero-point energy unless they say so. PET-MAD ran with D3 dispersion. The slab is Mo100, with its lowest 50 atoms held, in a cell of 1.75 nm² by 25 Å, with a dipole correction. Its k-mesh is 2×2 shifted for structures and 3×3 for energies, which are extrapolated from a Gaussian smearing of 0.2 eV. Each energy had a search for lower electronic states. rev-vdW-DF2's also tested for a magnet, and the other methods have spin only where it found one. In a bond or a structure the slab's atoms are marked (s) and the layer's (l), and z is from the slab's highest atom under the layer alone. Atoms count as bonded within 1.22 times the sum of their covalent radii plus 0.1 Å, and hollows of different stacking aren't told apart. Wavenumbers are with the slab held still, so by the reduced mass the stretch of a bond to one of its atoms is too low, by up to about half where that atom is much the lighter. The layer is held still too, so the stretch of a heavy atom's bond to one of its light atoms can be several times too low. The layer's copies are spectators, and whatever the equation names is added to them. Every structure has that same count, which stay whole on the slab but are arranged anew, and its energy is taken against the layer alone, as its own search arranged it, which needn't be the lowest way. What is added can squeeze the spectators into the rest of a small cell, which can cost more than on a wide face at this coverage. Only a metal atom that is added, bare or in a complex, may bond to spectators, and not if one of its ligands is their like. Any other bond to one counts as another species, and so as another step. Whether such a layer would form, or last at a process's temperature, isn't tested here. Each reactant and product is at its lowest found, in a cell of its own with the whole layer.", "the_layer_alone_in_rev-vdW-DF2": {"copies_by_their_bonds": {"N to 3 Mo": 5}}, "search": "The learned potential PET-MAD began 36 scans and 80 guesses with the bonds half made, tried tops in 64 further arrangements of the spectators, and refined the lowest. DFT tried 4 of its lowest paths, and a lower one may exist. Moves between sites, of the spectators too, are taken to be faster than the step.", "known_errors": ["Against 15 barriers of small molecules on Ru, Rh, Ir and NiAl, derived from measurements (three are those of functionals that match molecular beams, one of them RPBE), the mean absolute error was 0.41 eV (46% of the mean size) in rev-vdW-DF2, 0.50 (55%) in r²SCAN+rVV10, 0.35 (39%) in optB88-vdW and 0.16 (18%) in RPBE. On average rev-vdW-DF2 put the 7 from the gas 0.56 eV (77%) too low, the 5 splittings on the surface 0.29 eV (31%) too low and the 3 recombinations 0.28 eV (22%) too high. In rev-vdW-DF2, 29 differences between them of over 0.2 eV (0.87 on average) were 58% off, and 86% had the right sign. So rev-vdW-DF2 missed our pass mark (0.2 eV and 25%, with differences under 50% off and 85% right in sign). RPBE met it. Trends between faces are barely tested. No measured case had a halogen, a precursor or a large ligand, or was on Mo or a silicide.", "That check is of clean faces. Among spectators only two values were checked, water's binding among O on Ru and CO's barrier to burning among O on Rh (with 0.44 of a layer, against the measured 0.5), and the mean absolute error was 0.18 eV (20% of the mean size) in rev-vdW-DF2, 0.33 (37%) in r²SCAN+rVV10, 0.18 (21%) in optB88-vdW and 0.27 (30%) in RPBE. These are too few for a pass.", "A lower arrangement may exist. A fragment that is no step's reactant has seldom had such a start.", "Of 161 random states and tops on covered faces, a search twice as long from another seed found one lower by over 0.1 eV for 29 (18%), by 1.12 eV at most, and only a higher one for 25. It found one for 1 of the 2 that had none.", "In 14 random cases with no spin in the narrower cells, VASP's r²SCAN+rVV10 gave the saddles' heights over their two ends within 0.008 eV of this program's on average (1.0% of their mean size), and 0.04 eV at worst."], "outcome": "On the lowest proposed path DFT couldn't converge this step's saddle, so the barrier is only an estimate, which may be too high or too low. The top is no stationary point: DFT relaxed it with its reacting coordinates held where PET-MAD's path was highest, and with springs on any other bond within the adsorbate that was about to part. ", "in_rev-vdW-DF2": {"apart": {"H*": "H to 3 Mo"}, "at_the_top": {"bonds_to_the_slab_Å": {"O1–Mo(s)": [2.12], "O3–Mo(s)": [2.07], "H4–Mo(s)": [2.05]}, "own_bonds_Å": {"O1–H2": 0.98, "O1–O3": 1.61, "O3–H4": 1.18}, "bader_charge_e": -0.68, "bader_charges_e": {"O1": -0.8, "H2": 0.55, "O3": -0.7, "H4": 0.27}, "work_function_eV": {"the_layer_alone": 3.5, "with_it": 3.53}, "wavenumbers_cm-1": "1217i 313i 208i 161 191 271 471 540 772 859 1468 3517", "to_the_nearest_spectators_Å": ["H2–H(l) 2.09", "H4–H(l) 2.12", "H2–H(l) 2.18"], "structure_Å": "O1 0.00 0.00 2.02; H2 0.10 -0.88 2.44; O3 -1.61 0.03 1.97; H4 -1.82 1.12 1.56; Mo(s) 0.61 -0.25 0.00; Mo(s) -2.18 -0.14 -0.01; H(l) -1.00 -2.58 2.98; H(l) -1.47 2.38 3.23; H(l) 2.08 -1.60 2.98"}}, "notes": ["H2O2* has no energy on this layer, as no state was found in which both stay whole, with no bond between them that would count as another species.", "OOH* stayed whole only on top of the layer, so no energy or rate is taken from the products.", "Some of the clean face's values are from a cell of another width.", "The clean face's top is no saddle."], "run_times": ["a search for a fragment's layers with the learned potential PET-MAD (226 atoms): 4,236 s on 16 vCPUs (AMD EPYC).", "anneals by molecular dynamics, and relaxations with a learned potential, and not DFT (170 atoms): 142 s on one shared H100.", "relaxations with a learned potential, and not DFT (170 atoms): 2 s on one shared H100.", "rev-vdW-DF2 relaxation of a slab in our DFT code, 4 runs (170 atoms): 277 to 563 s each on 16 vCPUs (AMD EPYC).", "a run of our DFT code that needed more memory, 2 runs (170 to 174 atoms): 297 to 303 s each on 16 vCPUs (AMD EPYC).", "rev-vdW-DF2 single point on a slab in our DFT code, with a search for lower electronic states, 2 runs (170 to 174 atoms): 303 to 390 s each on 32 vCPUs (AMD EPYC, Intel Xeon).", "a search for a fragment's poses with the learned potential PET-MAD (104 atoms): 360 s on 16 vCPUs (AMD EPYC).", "a search for a step's saddles with the learned potential PET-MAD, 2 runs (104 to 174 atoms): 4,035 to 6,721 s each on 16 vCPUs (AMD EPYC, Intel Xeon).", "a search for a fragment's poses among spectators with the learned potential PET-MAD (174 atoms): 2,235 s on 16 vCPUs (Intel Xeon).", "rev-vdW-DF2 search for a saddle and its ends in our DFT code, with the learned potential PET-MAD choosing the steps (174 atoms): 4,907 s on 16 vCPUs (Intel Xeon).", "r²SCAN+rVV10 single point on a slab in our DFT code, with a search for lower electronic states, 2 runs (170 to 174 atoms): 289 to 345 s each on 16 vCPUs (AMD EPYC).", "optB88-vdW single point on a slab in our DFT code, with a search for lower electronic states, 2 runs (170 to 174 atoms): 108 to 120 s each on 16 vCPUs (AMD EPYC).", "RPBE single point on a slab in our DFT code, with a search for lower electronic states, 2 runs (170 to 174 atoms): 95 to 281 s each on 16 vCPUs (AMD EPYC, Intel Xeon).", "rev-vdW-DF2 single point on a slab in our DFT code, with a search for lower electronic states (170 atoms): 82 s on 16 vCPUs (AMD EPYC).", "rev-vdW-DF2 force constants of an adsorbate by finite differences in our DFT code (174 atoms): 866 s on 16 vCPUs (AMD EPYC)."]}